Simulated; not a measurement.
{"film": "amorphous Sc₂O₃", "guest": "W", "method": "Plane-wave PAW r²SCAN, at Γ and 330 eV, with one added atom in a few amorphous cells. The cells were quenched by a learned potential, or built by bond switching with an assumed chemistry and annealed by one, and then relaxed by DFT.", "no_result": "During the searches the film partly crystallised in every cell, so there is no value for the glass.", "run_times": ["a relaxation of the film alone, in r²SCAN at the searches' cutoff, in the DFT code, 2 runs (105 atoms): 19 to 21 s each on 4 vCPUs (AMD EPYC).", "the guest's starting places, by geometry alone, 2 runs: 5 to 6 s each on 4 vCPUs (AMD EPYC 9755).", "relaxations with a learned potential, and not DFT, 28 runs (106 atoms): 6 to 22 s each on one shared H100.", "relaxations at each charge, in r²SCAN at the searches' cutoff, in the DFT code, 2 runs (106 atoms): 303 to 316 s each on one H100.", "further relaxations at one charge, in r²SCAN at the searches' cutoff, in the DFT code, 4 runs (106 atoms): 104 to 164 s each on one H100.", "a stretch of the search for hops, in r²SCAN at the searches' cutoff, in the DFT code, 13 runs (106 atoms): 363 to 3,173 s each on one H100.", "searches for saddles and their ends with a learned potential, and not DFT, 12 runs (106 atoms): 310 to 925 s each on one shared H100.", "saddles from proposed paths, in r²SCAN at the searches' cutoff, in the DFT code, 6 runs (106 atoms): 75 to 543 s each on one H100.", "bands that could complete a lower chain, in r²SCAN at the searches' cutoff, in the DFT code, 5 runs (106 atoms): 32 to 136 s each on one H100.", "relaxations at each charge, in r²SCAN at the searches' cutoff, in the DFT code, 11 runs (106 atoms): 146 to 9,217 s each on 4 vCPUs (AMD EPYC 9755).", "single points in r²SCAN, with the search for lower states, in the DFT code, 34 runs (105 to 106 atoms): 68 to 3,254 s each on 8 vCPUs (AMD EPYC 9755, AMD EPYC 9845).", "single points in r²SCAN, then r²SCAN+rVV10, then PBEsol, with the search for lower states, in the DFT code, 23 runs (105 to 106 atoms): 90 to 1,360 s each on 8 vCPUs (AMD EPYC, AMD EPYC 9755).", "single points in HSE06, then DD-PBE0, with the search for lower states, in the DFT code, 18 runs (106 atoms): 15 to 57 s each on one H100.", "single points in HSE06, then DD-PBE0, with the search for lower states, in the DFT code, 2 runs (105 atoms): 17 to 23 s each on one H200.", "relaxations of the film with the guest taken out, in r²SCAN at the searches' cutoff, in the DFT code, 20 runs (105 atoms): 176 to 1,596 s each on 4 vCPUs (AMD EPYC 9755).", "single points in HSE06, then DD-PBE0, with the search for lower states, in the DFT code, 3 runs (106 atoms): 1,459 to 2,974 s each on 16 vCPUs (AMD EPYC 9755).", "the free atom in r²SCAN, in the DFT code (1 atoms): 44 s on 8 vCPUs (AMD EPYC).", "the free atom in r²SCAN+rVV10, in the DFT code (1 atoms): 45 s on 8 vCPUs (AMD EPYC).", "the free atom in PBEsol, in the DFT code (1 atoms): 18 s on 8 vCPUs (AMD EPYC).", "the free atom in HSE06, in the DFT code (1 atoms): 46 s on 8 vCPUs (AMD EPYC).", "the free atom in DD-PBE0, in the DFT code (1 atoms): 110 s on 8 vCPUs (AMD EPYC).", "the guest's own crystal, relaxed in r²SCAN, in the DFT code (1 atoms): 10 s on 8 vCPUs (AMD EPYC).", "the guest's own crystal, relaxed in r²SCAN+rVV10, in the DFT code (1 atoms): 9 s on 8 vCPUs (AMD EPYC).", "the guest's own crystal, relaxed in PBEsol, in the DFT code (1 atoms): 8 s on 8 vCPUs (AMD EPYC)."]}